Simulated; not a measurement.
{"formula": "BaLa2ZnS5", "space_group": "I4/mcm", "property": "dielectric response", "method": {"name": "r²SCAN perturbation theory, at 0 K", "program": "dft", "known_error": "In our tests against measurements, in r²SCAN, electronic permittivities of main-group and closed-shell compounds were typically 4% too high (65 crystals), and static ones from 20 to 40 were 16% off (20, mostly measured at room temperature)."}, "notes": ["The indices and the reflectance, at normal incidence, hold well below the gap and above the vibrations, and the polarisability is by Clausius and Mossotti's relation. A single permittivity is a mean over directions, and the single index and the reflectance follow from the mean electronic permittivity. The principal indices are listed lowest first, and the birefringence is their spread.", "Tensors have x along a and y in the plane of a and b, and a Born tensor is that of the atom at its site's listed position, with a row for each direction of the field. An element's sites are numbered in the structure's order.", "The listed frequencies are harmonic, at Γ and transverse, with each degenerate set given once. Stability away from Γ wasn't calculated.", "The remaining notes are on the crystal's structure and ground state.", "The gap in r²SCAN is typically 20 to 30% too narrow, by our tests."], "caution": "Some of these results are doubtful; see the notes after them.", "values": {"static_permittivity": 21.1, "electronic_permittivity": 6.25, "ionic_permittivity": 14.8, "refractive_index": 2.5, "principal_refractive_indices": [2.472, 2.515, 2.515], "birefringence": 0.044, "reflectance_below_the_gap": 0.184, "electronic_polarisability_Å3_per_formula_unit": 33.3, "static_permittivity_tensor": [[21.7, 0, 0], [0, 21.7, 0], [0, 0, 19.8]], "electronic_permittivity_tensor": [[6.33, 0, 0], [0, 6.33, 0], [0, 0, 6.11]], "born_charges_e": [{"site": "Ba", "mean": 2.87, "tensor": [[2.67, 0, 0], [0, 2.67, 0], [0, 0, 3.28]]}, {"site": "La", "mean": 4.14, "tensor": [[4.52, 0.19, 0], [0.19, 4.52, 0], [0, 0, 3.38]]}, {"site": "Zn", "mean": 2.07, "tensor": [[1.63, 0, 0], [0, 1.63, 0], [0, 0, 2.97]]}, {"site": "S1", "mean": -2.82, "tensor": [[-3.33, 0.29, 0], [-0.29, -3.33, 0], [0, 0, -1.8]]}, {"site": "S2", "mean": -2.6, "tensor": [[-2.5, -0.3, -0.31], [-0.3, -2.5, -0.31], [-0.27, -0.27, -2.8]]}], "infrared_active_frequencies_cm-1": [73, 77, 98, 122, 131, 146, 155, 158, 187, 206, 240, 341, 352], "permittivity_that_each_adds": [0.18, 1.65, 0.24, 0.76, 7.34, 1.05, 0.51, 1.5, 0.07, 0.9, 0.01, 0.34, 0.31], "other_optical_frequencies_cm-1": [63, 63, 74, 75, 88, 101, 118, 118, 122, 124, 124, 147, 147, 156, 164, 177, 189, 205, 213, 215, 310, 364, 368, 372], "highest_polar_longitudinal_frequency_cm-1": 388}, "structure": {"cell": {"a": 8.009, "c": 13.671}, "sites": [["Ba", "4a", 0, 0, 0.25], ["La", "8h", 0.1632, 0.6632, 0], ["Zn", "4b", 0, 0.5, 0.25], ["S", "4c", 0, 0, 0], ["S", "16l", 0.1495, 0.6495, 0.3633]], "relaxed_in": "r²SCAN", "starting_structure": "a measured one from the Crystallography Open Database"}, "ground_state": {"method": "r²SCAN", "program": "dft", "energy_above_hull_meV_per_atom": 0, "magnetic_order": "none"}, "notes_on_the_results": {"notes": ["The k-mesh may be coarse for the vibrations. It wasn't refined further, since a small error in their forces would change the static permittivity by under 4%.", "Of the 14.8 that the ions add to the mean permittivity, 7.34 comes from the vibration at 131 cm⁻¹ (kinetic energy 76% S and 22% La), 1.65 from that at 77 cm⁻¹ (76% Ba) and 1.50 from that at 158 cm⁻¹ (76% S and 17% Zn). The lowest vibration that adds 0.1 or more is at 73 cm⁻¹ (74% Ba and 23% La), and adds 0.18. The polar vibrations' mean frequency, weighted by what each adds and taken over inverse squares, is 123 cm⁻¹.", "The lowest optical vibration's kinetic energy is 91% Ba, and the highest one's 99% S.", "The structure's symmetry forbids piezoelectricity."]}, "run_times": {"this_property": ["r²SCAN DFPT Γ-point phonons, permittivity and Born charges with their ground state (18 atoms, 32 k-points, 32-point k-mesh for the density and further k-points of its own for the field's response): 43 s on 16 vCPUs (AMD EPYC)."]}}